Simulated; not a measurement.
{"formula": "PH4I", "space_group": "P4/nmm", "property": "band gap under pressure", "method": {"name": "r²SCAN+rVV10, from cells of slightly less and more volume with the shape and atoms relaxed, at 0 K", "program": "dft", "known_error": "In our tests of r²SCAN on nine mostly stiff crystals without moments, the gap's dE/d ln V was on average 1.0 eV from the measured one and its dE/dP 7 meV per GPa, though a soft crystal's error per GPa can be many times that."}, "notes": ["Its molecules, chains or layers are only weakly bound to one another, so the modulus, and any slope per GPa, is rough.", "The slopes leave out spin–orbit coupling, which can change them.", "The remaining notes are on the crystal's structure and ground state.", "In a crystal of molecules, the gap in r²SCAN+rVV10 was typically 35 to 45% narrower than by G₀W₀ in our tests.", "With spin–orbit coupling a gap in r²SCAN+rVV10 is usually too narrow, so it needn't be nearer the real one than the gap without."], "caution": "Some of these results are doubtful; see the notes after them.", "structure": {"origin_choice": 2, "cell": {"a": 6.248, "c": 4.628}, "sites": [["P", "2a", 0.75, 0.25, 0], ["H", "8i", 0.25, 0.5674, 0.178], ["I", "2c", 0.25, 0.25, 0.6089]], "relaxed_in": "r²SCAN+rVV10", "starting_structure": "a calculated one from the Materials Project"}, "values": {"gap_slope_with_pressure_meV_per_GPa": 52.1, "gap_slope_with_log_volume_eV": -0.88, "least_direct_gap_slope_with_log_volume_eV": -1.33, "hydrostatic_bulk_modulus_GPa": 16.9}, "ground_state": {"method": "r²SCAN+rVV10", "program": "dft", "energy_above_hull_meV_per_atom": 0, "band_gap_eV": 4.23, "band_gap_with_spin_orbit_eV": 3.93, "magnetic_order": "none"}, "notes_on_the_results": {"notes": ["With 2% less and more volume (steps of 0.02 in ln V), and the shape and atoms relaxed, the pressure changes by +0.36 and −0.32 GPa, which is a bulk modulus of 16.9 GPa. Each 1% of volume changes a by 0.39% and c by 0.22%.", "The r²SCAN+rVV10 gap changes by +18 meV when squeezed and by −18 meV when stretched, so dE/d ln V is −0.88 eV and dE/dP is 52.1 meV per GPa.", "The least direct gap changes by +27 meV when squeezed and by −27 meV when stretched, so its dE/d ln V is −1.33 eV and its dE/dP is 78.7 meV per GPa.", "A slope of under 1 eV in the volume is within the method's error, so even its sign is unsure."]}, "run_times": {"this_property": ["r²SCAN+rVV10 relaxation in a fixed cell, 5 runs (12 atoms, 200 k-points): from 4 s (1 step) to 8 s (4 steps) on 16 vCPUs, summing to 29 s.", "r²SCAN+rVV10 single point with band energies, 3 runs (12 atoms, 48 k-points): from 8 s (bands at 58 k-points) to 8 s (bands at 59 k-points) on 4 vCPUs (Intel Xeon), summing to 24 s.", "Together these used 9.3 vCPU-minutes."]}}